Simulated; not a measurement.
{"material": "amorphous Si₀.₆Sr₀.₄O₀.₉₇N₀.₄₂ on 4H-SiC", "family": "amorphous insulators on GaN and silicon carbide", "design": {"channel": "4H-SiC", "host": "Si", "guest": "Sr", "share": 0.4, "nitrogen": 0.3}, "what": "one periodic stack of amorphous Si₀.₆Sr₀.₄O₀.₉₇N₀.₄₂ and 4H-SiC(0001), with two interfaces", "formula": "Sr18C120H24N22O51Si147", "method": "Quenched from the melt with the learned potential PET-MAD, and partly relaxed in r²SCAN with the channel's inner planes held. The barriers use this stack's line-up, HSE06 edges for the channel, and dielectric-dependent PBE0 edges for the vibrating glass. The channel is two mirrored halves, whose backs are capped with hydrogen and face each other across a gap.", "check_against_measurements": {"summary": "Barriers for holes were compared with 18 photoemission values from three groups, mostly of simple oxides on GaN. A change of insulator within one group's values was 0.63 eV off, against 1.03 eV for predicting no change, but among the metal oxides alone it was hardly better than predicting no change. Barriers for electrons failed the same check (1.6 eV off, no better than no change), and oxynitrides, the interface's own dipole and the other properties are unchecked.", "properties": {"barrier for holes": {"bar": "missed, with an error in a change of 0.63 eV, where 0.5 was allowed and predicting no change gives 1.03", "least_change_taken_as_resolved": "0.65 eV"}}, "failed": {"barrier for electrons": "an error in a change of 1.63 eV, against a bar of 0.50 and 1.60 for predicting no change"}}, "known_limit": "Against 12 measured cases on GaN and SiC, ten of this method's conduction edges were within about 0.8 eV, as often high as low. MgO's was about 3 eV too low, and that of an oxide of Al and Ti 1.5 eV too high. So a change in the barrier for electrons between insulators was no better than predicting none.", "caveats": ["By our own rule, a cell is partly crystallised if its cations' strongest Bragg peak is over half a perfect crystal's. Glassy ones have 0.15 to 0.4 of it, and some lie between.", "The hybrid's gaps of these glasses can miss those of real films by about 2 eV either way. Silica's is 9.9 eV against a measured 8.9 (Afanas'ev and Stesmans, 2000), and MgO's barriers on GaN are 2.3 eV for holes and 0.1 for electrons, against a measured 1.2 and 2.8 (Supardan and colleagues, 2019)."], "against_photoemission": "This very pair wasn't compared. In the check's SiO₂ on 4H-SiC, the insulator's conduction edge over the channel's valence edge is 0.13 eV above one group's measured value, and the barrier for holes is 0.88 eV above one group's measured value. Nitrogen moves the valence edge, and this design may miss by another amount.", "quench_ps": 13.8, "partly_crystallised": false, "strongest_bragg_peak_of_the_cations": 0.174, "barriers_ev": {"electrons": 2.376, "holes": 0.304}, "r2scan_gap_at_one_k_point_ev": 1.607, "largest_force_left_ev_angstrom": 0.032, "structure_from_learned_potential": {"lattice_angstrom": [[9.228, 5.328, 0.0], [-9.228, 5.328, 0.0], [0.0, 0.0, 47.243]], "sites_fractional": [["Si", 0.0044, 0.5023, 0.5789], ["Si", 0.1653, 0.8336, 0.5788], ["Si", 0.9966, 0.9974, 0.5794], ["Si", 0.1668, 0.3328, 0.5794], ["Si", 0.34, 0.6744, 0.58], ["Si", 0.3249, 0.1606, 0.5803], ["Si", 0.4971, 0.5079, 0.5806], ["Si", 0.6739, 0.8386, 0.5792], ["Si", 0.4968, 0.006, 0.5811], ["Si", 0.6616, 0.3367, 0.5797], ["Si", 0.8305, 0.6627, 0.5812], ["Si", 0.8324, 0.1781, 0.5801], ["C", 0.1703, 0.6699, 0.5672], ["C", 0.3303, 0.0002, 0.566], ["C", 0.1634, 0.1647, 0.5666], ["C", 0.3314, 0.5032, 0.5667], ["C", 0.5056, 0.8403, 0.5674], ["C", 0.4923, 0.3343, 0.5684], ["C", 0.6673, 0.6681, 0.5667], ["C", 0.8352, 0.0088, 0.5673], ["C", 0.6642, 0.1712, 0.5669], ["C", 0.8337, 0.5001, 0.5672], ["C", 0.996, 0.8298, 0.5663], ["C", 0.0014, 0.3354, 0.5663], ["Si", 0.1675, 0.6673, 0.5266], ["Si", 0.3329, 0.0002, 0.5265], ["Si", 0.1661, 0.1659, 0.5266], ["Si", 0.3332, 0.5007, 0.5267], ["Si", 0.5012, 0.8347, 0.527], ["Si", 0.498, 0.3332, 0.5272], ["Si", 0.6668, 0.6668, 0.5267], ["Si", 0.8337, 0.002, 0.5268], ["Si", 0.6662, 0.1673, 0.5268], ["Si", 0.8334, 0.5003, 0.5268], ["Si", 0.9989, 0.8322, 0.5266], ["Si", 0.0, 0.3332, 0.5264], ["C", 0.1667, 0.5, 0.5136], ["C", 0.3333, 0.8333, 0.5136], ["C", 0.1667, 1.0, 0.5136], ["C", 0.3333, 0.3333, 0.5136], ["C", 0.5, 0.6667, 0.5136], ["C", 0.5, 0.1667, 0.5136], ["C", 0.6667, 0.5, 0.5136], ["C", 0.8333, 0.8333, 0.5136], ["C", 0.6667, 1.0, 0.5136], ["C", 0.8333, 0.3333, 0.5136], ["C", 0.0, 0.6667, 0.5136], ["C", 0.0, 0.1667, 0.5136], ["Si", 0.1667, 0.5, 0.4735], ["Si", 0.3333, 0.8333, 0.4735], ["Si", 0.1667, 1.0, 0.4735], ["Si", 0.3333, 0.3333, 0.4735], ["Si", 0.5, 0.6667, 0.4735], ["Si", 0.5, 0.1667, 0.4735], ["Si", 0.6667, 0.5, 0.4735], ["Si", 0.8333, 0.8333, 0.4735], ["Si", 0.6667, 1.0, 0.4735], ["Si", 0.8333, 0.3333, 0.4735], ["Si", 0.0, 0.6667, 0.4735], ["Si", 0.0, 0.1667, 0.4735], ["C", 0.1667, 0.6667, 0.4601], ["C", 0.3333, 0.0, 0.4601], ["C", 0.1667, 0.1667, 0.4601], ["C", 0.3333, 0.5, 0.4601], ["C", 0.5, 0.8333, 0.4601], ["C", 0.5, 0.3333, 0.4601], ["C", 0.6667, 0.6667, 0.4601], ["C", 0.8333, 0.0, 0.4601], ["C", 0.6667, 0.1667, 0.4601], ["C", 0.8333, 0.5, 0.4601], ["C", 0.0, 0.8333, 0.4601], ["C", 0.0, 0.3333, 0.4601], ["Si", 0.1667, 0.6667, 0.4202], ["Si", 0.3333, 0.0, 0.4202], ["Si", 0.1667, 0.1667, 0.4202], ["Si", 0.3333, 0.5, 0.4202], ["Si", 0.5, 0.8333, 0.4202], ["Si", 0.5, 0.3333, 0.4202], ["Si", 0.6667, 0.6667, 0.4202], ["Si", 0.8333, 0.0, 0.4202], ["Si", 0.6667, 0.1667, 0.4202], ["Si", 0.8333, 0.5, 0.4202], ["Si", 0.0, 0.8333, 0.4202], ["Si", 0.0, 0.3333, 0.4202], ["C", 1.0, 0.5, 0.407], ["C", 0.1667, 0.8333, 0.407], ["C", 0.0, 0.0, 0.407], ["C", 0.1667, 0.3333, 0.407], ["C", 0.3333, 0.6667, 0.407], ["C", 0.3333, 0.1667, 0.407], ["C", 0.5, 0.5, 0.407], ["C", 0.6667, 0.8333, 0.407], ["C", 0.5, 1.0, 0.407], ["C", 0.6667, 0.3333, 0.407], ["C", 0.8333, 0.6667, 0.407], ["C", 0.8333, 0.1667, 0.407], ["Si", 1.0, 0.5, 0.3669], ["Si", 0.1667, 0.8333, 0.3669], ["Si", 0.0, 0.0, 0.3669], ["Si", 0.1667, 0.3333, 0.3669], ["Si", 0.3333, 0.6667, 0.3669], ["Si", 0.3333, 0.1667, 0.3669], ["Si", 0.5, 0.5, 0.3669], ["Si", 0.6667, 0.8333, 0.3669], ["Si", 0.5, 1.0, 0.3669], ["Si", 0.6667, 0.3333, 0.3669], ["Si", 0.8333, 0.6667, 0.3669], ["Si", 0.8333, 0.1667, 0.3669], ["C", 0.1667, 0.6667, 0.3535], ["C", 0.3333, 0.0, 0.3535], ["C", 0.1667, 0.1667, 0.3535], ["C", 0.3333, 0.5, 0.3535], ["C", 0.5, 0.8333, 0.3535], ["C", 0.5, 0.3333, 0.3535], ["C", 0.6667, 0.6667, 0.3535], ["C", 0.8333, 0.0, 0.3535], ["C", 0.6667, 0.1667, 0.3535], ["C", 0.8333, 0.5, 0.3535], ["C", 0.0, 0.8333, 0.3535], ["C", 0.0, 0.3333, 0.3535], ["H", 0.1667, 0.6667, 0.3309], ["H", 0.3333, 0.0, 0.3309], ["H", 0.1667, 0.1667, 0.3309], ["H", 0.3333, 0.5, 0.3309], ["H", 0.5, 0.8333, 0.3309], ["H", 0.5, 0.3333, 0.3309], ["H", 0.6667, 0.6667, 0.3309], ["H", 0.8333, 0.0, 0.3309], ["H", 0.6667, 0.1667, 0.3309], ["H", 0.8333, 0.5, 0.3309], ["H", 0.0, 0.8333, 0.3309], ["H", 0.0, 0.3333, 0.3309], ["Si", 0.0007, 0.5009, 0.9989], ["Si", 0.1614, 0.8365, 0.0005], ["Si", 0.9993, 0.0018, 0.9998], ["Si", 0.1747, 0.3402, 0.9966], ["Si", 0.333, 0.6715, 0.0013], ["Si", 0.338, 0.1662, 0.0019], ["Si", 0.5043, 0.494, 0.0011], ["Si", 0.6588, 0.8246, 0.0004], ["Si", 0.4949, 0.9991, 0.0038], ["Si", 0.6695, 0.3384, 0.0023], ["Si", 0.835, 0.6707, 0.9987], ["Si", 0.8191, 0.1605, 0.9965], ["C", 0.166, 0.6693, 0.0129], ["C", 0.3285, 0.9975, 0.0149], ["C", 0.1692, 0.1712, 0.0112], ["C", 0.3362, 0.5034, 0.0123], ["C", 0.4985, 0.833, 0.0145], ["C", 0.5012, 0.3306, 0.0158], ["C", 0.6663, 0.6643, 0.0135], ["C", 0.8279, 0.9986, 0.0107], ["C", 0.6651, 0.1676, 0.0137], ["C", 0.8369, 0.5037, 0.0132], ["C", 0.9983, 0.8369, 0.0144], ["C", 0.9974, 0.3276, 0.0098], ["Si", 0.1663, 0.6672, 0.0533], ["Si", 0.3319, 0.9994, 0.0543], ["Si", 0.167, 0.1681, 0.0527], ["Si", 0.3334, 0.5004, 0.053], ["Si", 0.4994, 0.8324, 0.0542], ["Si", 0.5004, 0.333, 0.0546], ["Si", 0.667, 0.6663, 0.0533], ["Si", 0.8324, 0.0001, 0.0525], ["Si", 0.6675, 0.1674, 0.0537], ["Si", 0.8344, 0.5013, 0.0531], ["Si", 0.9995, 0.8337, 0.0536], ["Si", 0.9991, 0.3313, 0.0519], ["C", 0.1667, 0.5, 0.0665], ["C", 0.3333, 0.8333, 0.0665], ["C", 0.1667, 1.0, 0.0665], ["C", 0.3333, 0.3333, 0.0665], ["C", 0.5, 0.6667, 0.0665], ["C", 0.5, 0.1667, 0.0665], ["C", 0.6667, 0.5, 0.0665], ["C", 0.8333, 0.8333, 0.0665], ["C", 0.6667, 1.0, 0.0665], ["C", 0.8333, 0.3333, 0.0665], ["C", 0.0, 0.6667, 0.0665], ["C", 0.0, 0.1667, 0.0665], ["Si", 0.1667, 0.5, 0.1066], ["Si", 0.3333, 0.8333, 0.1066], ["Si", 0.1667, 1.0, 0.1066], ["Si", 0.3333, 0.3333, 0.1066], ["Si", 0.5, 0.6667, 0.1066], ["Si", 0.5, 0.1667, 0.1066], ["Si", 0.6667, 0.5, 0.1066], ["Si", 0.8333, 0.8333, 0.1066], ["Si", 0.6667, 1.0, 0.1066], ["Si", 0.8333, 0.3333, 0.1066], ["Si", 0.0, 0.6667, 0.1066], ["Si", 0.0, 0.1667, 0.1066], ["C", 0.1667, 0.6667, 0.1199], ["C", 0.3333, 0.0, 0.1199], ["C", 0.1667, 0.1667, 0.1199], ["C", 0.3333, 0.5, 0.1199], ["C", 0.5, 0.8333, 0.1199], ["C", 0.5, 0.3333, 0.1199], ["C", 0.6667, 0.6667, 0.1199], ["C", 0.8333, 0.0, 0.1199], ["C", 0.6667, 0.1667, 0.1199], ["C", 0.8333, 0.5, 0.1199], ["C", 0.0, 0.8333, 0.1199], ["C", 0.0, 0.3333, 0.1199], ["Si", 0.1667, 0.6667, 0.1599], ["Si", 0.3333, 0.0, 0.1599], ["Si", 0.1667, 0.1667, 0.1599], ["Si", 0.3333, 0.5, 0.1599], ["Si", 0.5, 0.8333, 0.1599], ["Si", 0.5, 0.3333, 0.1599], ["Si", 0.6667, 0.6667, 0.1599], ["Si", 0.8333, 0.0, 0.1599], ["Si", 0.6667, 0.1667, 0.1599], ["Si", 0.8333, 0.5, 0.1599], ["Si", 0.0, 0.8333, 0.1599], ["Si", 0.0, 0.3333, 0.1599], ["C", 1.0, 0.5, 0.1731], ["C", 0.1667, 0.8333, 0.1731], ["C", 0.0, 0.0, 0.1731], ["C", 0.1667, 0.3333, 0.1731], ["C", 0.3333, 0.6667, 0.1731], ["C", 0.3333, 0.1667, 0.1731], ["C", 0.5, 0.5, 0.1731], ["C", 0.6667, 0.8333, 0.1731], ["C", 0.5, 1.0, 0.1731], ["C", 0.6667, 0.3333, 0.1731], ["C", 0.8333, 0.6667, 0.1731], ["C", 0.8333, 0.1667, 0.1731], ["Si", 1.0, 0.5, 0.2132], ["Si", 0.1667, 0.8333, 0.2132], ["Si", 0.0, 0.0, 0.2132], ["Si", 0.1667, 0.3333, 0.2132], ["Si", 0.3333, 0.6667, 0.2132], ["Si", 0.3333, 0.1667, 0.2132], ["Si", 0.5, 0.5, 0.2132], ["Si", 0.6667, 0.8333, 0.2132], ["Si", 0.5, 1.0, 0.2132], ["Si", 0.6667, 0.3333, 0.2132], ["Si", 0.8333, 0.6667, 0.2132], ["Si", 0.8333, 0.1667, 0.2132], ["C", 0.1667, 0.6667, 0.2265], ["C", 0.3333, 0.0, 0.2265], ["C", 0.1667, 0.1667, 0.2265], ["C", 0.3333, 0.5, 0.2265], ["C", 0.5, 0.8333, 0.2265], ["C", 0.5, 0.3333, 0.2265], ["C", 0.6667, 0.6667, 0.2265], ["C", 0.8333, 0.0, 0.2265], ["C", 0.6667, 0.1667, 0.2265], ["C", 0.8333, 0.5, 0.2265], ["C", 0.0, 0.8333, 0.2265], ["C", 0.0, 0.3333, 0.2265], ["H", 0.1667, 0.6667, 0.2492], ["H", 0.3333, 0.0, 0.2492], ["H", 0.1667, 0.1667, 0.2492], ["H", 0.3333, 0.5, 0.2492], ["H", 0.5, 0.8333, 0.2492], ["H", 0.5, 0.3333, 0.2492], ["H", 0.6667, 0.6667, 0.2492], ["H", 0.8333, 0.0, 0.2492], ["H", 0.6667, 0.1667, 0.2492], ["H", 0.8333, 0.5, 0.2492], ["H", 0.0, 0.8333, 0.2492], ["H", 0.0, 0.3333, 0.2492], ["O", 0.6988, 0.3796, 0.8482], ["Si", 0.1467, 0.975, 0.6276], ["Si", 0.1625, 0.5095, 0.7362], ["Sr", 0.3637, 0.3392, 0.8464], ["Si", 0.7277, 0.4871, 0.6379], ["O", 0.4882, 0.0208, 0.6144], ["N", 0.4647, 0.7285, 0.8735], ["O", 0.9922, 0.7572, 0.8175], ["Sr", 0.9734, 0.8339, 0.8653], ["N", 0.0902, 0.9983, 0.7778], ["O", 0.1698, 0.3235, 0.6136], ["Si", 0.0014, 0.8618, 0.6852], ["O", 0.5893, 0.0255, 0.8701], ["N", 0.9306, 0.3856, 0.8352], ["Sr", 0.4496, 0.4991, 0.6939], ["Si", 0.4495, 0.6336, 0.6361], ["Si", 0.5774, 0.7221, 0.8497], ["N", 0.6623, 0.716, 0.7142], ["O", 0.7656, 0.1351, 0.9602], ["Sr", 0.9724, 0.2335, 0.9073], ["O", 0.9924, 0.4092, 0.7461], ["O", 0.6221, 0.8025, 0.9662], ["O", 0.6382, 0.8793, 0.8297], ["O", 0.9469, 0.594, 0.8752], ["N", 0.5825, 0.9086, 0.7457], ["Si", 0.8537, 0.4274, 0.8655], ["O", 0.8552, 0.1145, 0.856], ["O", 0.3312, 0.6793, 0.9635], ["N", 0.1651, 0.0428, 0.8303], ["O", 0.3033, 0.5155, 0.6536], ["N", 0.495, 0.3163, 0.7199], ["Sr", 0.4075, 0.4204, 0.7599], ["N", 0.8517, 0.8498, 0.6662], ["Si", 0.9772, 0.8925, 0.7495], ["N", 0.7003, 0.2033, 0.7289], ["N", 0.043, 0.953, 0.7162], ["O", 0.488, 0.5868, 0.8278], ["O", 0.9504, 0.7274, 0.7545], ["Sr", 0.2845, 0.9962, 0.9228], ["Sr", 0.4461, 0.7941, 0.7904], ["Si", 0.5079, 0.2962, 0.9508], ["O", 0.0112, 0.1891, 0.8095], ["Sr", 0.4149, 0.1961, 0.6644], ["Si", 0.7481, 0.3198, 0.8195], ["Si", 0.3841, 0.4411, 0.9426], ["N", 0.4661, 0.029, 0.7022], ["N", 0.8155, 0.6558, 0.6189], ["O", 0.3145, 0.8569, 0.8885], ["Sr", 0.8377, 0.5004, 0.7172], ["O", 0.8323, 0.2114, 0.6152], ["N", 0.8488, 0.6907, 0.9634], ["Sr", 0.247, 0.8502, 0.7342], ["Sr", 0.8149, 0.1546, 0.7691], ["O", 0.364, 0.6921, 0.6147], ["O", 0.5506, 0.1773, 0.9299], ["O", 0.8336, 0.3322, 0.8933], ["Si", 0.9903, 0.8423, 0.952], ["O", 0.1477, 0.9563, 0.6615], ["O", 0.4937, 0.5365, 0.6149], ["O", 0.7076, 0.8462, 0.614], ["O", 0.8344, 0.4288, 0.6523], ["Si", 0.174, 0.3457, 0.6479], ["Sr", 0.0157, 0.1806, 0.7022], ["Si", 0.6203, 0.0206, 0.7166], ["Si", 0.1319, 0.9069, 0.8053], ["O", 0.2281, 0.4063, 0.7266], ["N", 0.2104, 0.3826, 0.9583], ["O", 0.1733, 0.6193, 0.7109], ["O", 0.2887, 0.1255, 0.6154], ["O", 0.4109, 0.3232, 0.923], ["N", 0.5543, 0.7423, 0.6611], ["Sr", 0.0256, 0.5852, 0.7871], ["Si", 0.6865, 0.0418, 0.8421], ["O", 0.2814, 0.2895, 0.799], ["O", 0.2226, 0.2535, 0.6669], ["N", 0.992, 0.9672, 0.6158], ["N", 0.679, 0.1413, 0.8154], ["O", 0.3631, 0.1652, 0.9673], ["Sr", 0.1604, 0.6591, 0.6612], ["Si", 0.4943, 0.7545, 0.9432], ["O", 0.6543, 0.3559, 0.6139], ["O", 0.757, 0.4187, 0.7932], ["N", 0.5427, 0.9091, 0.9233], ["O", 0.2425, 0.8555, 0.793], ["Si", 0.6014, 0.0667, 0.9444], ["N", 0.0208, 0.5056, 0.9636], ["Sr", 0.1953, 0.6049, 0.8694], ["O", 0.1474, 0.5065, 0.9151], ["Si", 0.9875, 0.2577, 0.8392], ["O", 0.1252, 0.3256, 0.8605], ["O", 0.7259, 0.7247, 0.8573], ["O", 0.0029, 0.9944, 0.9648], ["Si", 0.9224, 0.3594, 0.6358], ["O", 0.5823, 0.6759, 0.7696], ["Si", 0.6951, 0.8223, 0.6856], ["Sr", 0.869, 0.5282, 0.9273], ["O", 0.1623, 0.8401, 0.614], ["N", 0.505, 0.4535, 0.9663], ["O", 0.6138, 0.4616, 0.6618], ["Si", 0.1371, 0.1345, 0.8032], ["O", 0.02, 0.8593, 0.9185], ["N", 0.7303, 0.9957, 0.6937], ["O", 0.2471, 0.6115, 0.7637], ["O", 0.8312, 0.9076, 0.7565], ["Si", 0.476, 0.8773, 0.8872], ["Si", 0.163, 0.5136, 0.9485], ["Si", 0.6576, 0.7972, 0.7444], ["O", 0.4826, 0.9893, 0.9695], ["Si", 0.8348, 0.822, 0.6307], ["O", 0.1478, 0.8541, 0.9658], ["Si", 0.5428, 0.1939, 0.7204], ["Sr", 0.7389, 0.6495, 0.8038], ["N", 0.0212, 0.3371, 0.6598], ["Sr", 0.6398, 0.0059, 0.6467], ["O", 0.0166, 0.4963, 0.6135], ["O", 0.9906, 0.7064, 0.6859], ["O", 0.4458, 0.6006, 0.9273], ["O", 0.6655, 0.3417, 0.9673]]}, "structure_after_r2scan": {"lattice_angstrom": [[9.228, 5.328, 0.0], [-9.228, 5.328, 0.0], [0.0, 0.0, 47.243]], "sites_fractional": [["Si", 0.0048, 0.5003, 0.5791], ["Si", 0.1661, 0.832, 0.5788], ["Si", 0.9977, 0.9959, 0.5798], ["Si", 0.1674, 0.3313, 0.5795], ["Si", 0.3404, 0.6719, 0.5805], ["Si", 0.3261, 0.1591, 0.5804], ["Si", 0.4976, 0.5056, 0.5804], ["Si", 0.6746, 0.8365, 0.5796], ["Si", 0.4975, 0.0037, 0.5814], ["Si", 0.6624, 0.3347, 0.5796], ["Si", 0.8309, 0.6606, 0.5811], ["Si", 0.8332, 0.1761, 0.5802], ["C", 0.1707, 0.6681, 0.5673], ["C", 0.3314, 0.9987, 0.566], ["C", 0.1642, 0.1636, 0.5666], ["C", 0.3317, 0.5014, 0.5667], ["C", 0.5058, 0.8379, 0.5676], ["C", 0.4933, 0.3328, 0.5682], ["C", 0.6679, 0.6665, 0.5666], ["C", 0.8358, 0.007, 0.5675], ["C", 0.6649, 0.1693, 0.5669], ["C", 0.8346, 0.4985, 0.5671], ["C", 0.9966, 0.8285, 0.5663], ["C", 0.0021, 0.3339, 0.5662], ["Si", 0.1677, 0.667, 0.5269], ["Si", 0.3331, 1.0, 0.5266], ["Si", 0.1661, 0.1656, 0.5268], ["Si", 0.3331, 0.5004, 0.5269], ["Si", 0.5014, 0.8343, 0.5273], ["Si", 0.4978, 0.3327, 0.5273], ["Si", 0.6669, 0.6665, 0.5268], ["Si", 0.8339, 0.0018, 0.527], ["Si", 0.6662, 0.1669, 0.527], ["Si", 0.8337, 0.5001, 0.5269], ["Si", 0.9989, 0.8319, 0.5267], ["Si", 0.0001, 0.333, 0.5266], ["C", 0.1667, 0.5, 0.5136], ["C", 0.3333, 0.8333, 0.5136], ["C", 0.1667, 1.0, 0.5136], ["C", 0.3333, 0.3333, 0.5136], ["C", 0.5, 0.6667, 0.5136], ["C", 0.5, 0.1667, 0.5136], ["C", 0.6667, 0.5, 0.5136], ["C", 0.8333, 0.8333, 0.5136], ["C", 0.6667, 1.0, 0.5136], ["C", 0.8333, 0.3333, 0.5136], ["C", 0.0, 0.6667, 0.5136], ["C", 0.0, 0.1667, 0.5136], ["Si", 0.1667, 0.5, 0.4735], ["Si", 0.3333, 0.8333, 0.4735], ["Si", 0.1667, 1.0, 0.4735], ["Si", 0.3333, 0.3333, 0.4735], ["Si", 0.5, 0.6667, 0.4735], ["Si", 0.5, 0.1667, 0.4735], ["Si", 0.6667, 0.5, 0.4735], ["Si", 0.8333, 0.8333, 0.4735], ["Si", 0.6667, 1.0, 0.4735], ["Si", 0.8333, 0.3333, 0.4735], ["Si", 0.0, 0.6667, 0.4735], ["Si", 0.0, 0.1667, 0.4735], ["C", 0.1667, 0.6667, 0.4601], ["C", 0.3333, 0.0, 0.4601], ["C", 0.1667, 0.1667, 0.4601], ["C", 0.3333, 0.5, 0.4601], ["C", 0.5, 0.8333, 0.4601], ["C", 0.5, 0.3333, 0.4601], ["C", 0.6667, 0.6667, 0.4601], ["C", 0.8333, 0.0, 0.4601], ["C", 0.6667, 0.1667, 0.4601], ["C", 0.8333, 0.5, 0.4601], ["C", 0.0, 0.8333, 0.4601], ["C", 0.0, 0.3333, 0.4601], ["Si", 0.1667, 0.6667, 0.4202], ["Si", 0.3333, 0.0, 0.4202], ["Si", 0.1667, 0.1667, 0.4202], ["Si", 0.3333, 0.5, 0.4202], ["Si", 0.5, 0.8333, 0.4202], ["Si", 0.5, 0.3333, 0.4202], ["Si", 0.6667, 0.6667, 0.4202], ["Si", 0.8333, 0.0, 0.4202], ["Si", 0.6667, 0.1667, 0.4202], ["Si", 0.8333, 0.5, 0.4202], ["Si", 0.0, 0.8333, 0.4202], ["Si", 0.0, 0.3333, 0.4202], ["C", 1.0, 0.5, 0.407], ["C", 0.1667, 0.8333, 0.407], ["C", 0.0, 0.0, 0.407], ["C", 0.1667, 0.3333, 0.407], ["C", 0.3333, 0.6667, 0.407], ["C", 0.3333, 0.1667, 0.407], ["C", 0.5, 0.5, 0.407], ["C", 0.6667, 0.8333, 0.407], ["C", 0.5, 1.0, 0.407], ["C", 0.6667, 0.3333, 0.407], ["C", 0.8333, 0.6667, 0.407], ["C", 0.8333, 0.1667, 0.407], ["Si", 1.0, 0.5, 0.3669], ["Si", 0.1667, 0.8333, 0.3669], ["Si", 0.0, 0.0, 0.3669], ["Si", 0.1667, 0.3333, 0.3669], ["Si", 0.3333, 0.6667, 0.3669], ["Si", 0.3333, 0.1667, 0.3669], ["Si", 0.5, 0.5, 0.3669], ["Si", 0.6667, 0.8333, 0.3669], ["Si", 0.5, 1.0, 0.3669], ["Si", 0.6667, 0.3333, 0.3669], ["Si", 0.8333, 0.6667, 0.3669], ["Si", 0.8333, 0.1667, 0.3669], ["C", 0.1667, 0.6667, 0.3535], ["C", 0.3333, 0.0, 0.3535], ["C", 0.1667, 0.1667, 0.3535], ["C", 0.3333, 0.5, 0.3535], ["C", 0.5, 0.8333, 0.3535], ["C", 0.5, 0.3333, 0.3535], ["C", 0.6667, 0.6667, 0.3535], ["C", 0.8333, 0.0, 0.3535], ["C", 0.6667, 0.1667, 0.3535], ["C", 0.8333, 0.5, 0.3535], ["C", 0.0, 0.8333, 0.3535], ["C", 0.0, 0.3333, 0.3535], ["H", 0.1667, 0.6667, 0.3309], ["H", 0.3333, 0.0, 0.3309], ["H", 0.1667, 0.1667, 0.3309], ["H", 0.3333, 0.5, 0.3309], ["H", 0.5, 0.8333, 0.3309], ["H", 0.5, 0.3333, 0.3309], ["H", 0.6667, 0.6667, 0.3309], ["H", 0.8333, 0.0, 0.3309], ["H", 0.6667, 0.1667, 0.3309], ["H", 0.8333, 0.5, 0.3309], ["H", 0.0, 0.8333, 0.3309], ["H", 0.0, 0.3333, 0.3309], ["Si", 0.0017, 0.4999, 0.9984], ["Si", 0.1618, 0.8346, 0.0009], ["Si", 0.9993, 0.9998, 0.9997], ["Si", 0.1751, 0.3386, 0.9966], ["Si", 0.3335, 0.6706, 0.0011], ["Si", 0.3375, 0.1641, 0.0015], ["Si", 0.5041, 0.4926, 0.001], ["Si", 0.6597, 0.8241, 0.0004], ["Si", 0.4957, 0.9983, 0.0033], ["Si", 0.6689, 0.3367, 0.002], ["Si", 0.8352, 0.6689, 0.9983], ["Si", 0.8201, 0.1598, 0.9966], ["C", 0.1664, 0.668, 0.013], ["C", 0.3295, 0.9964, 0.0148], ["C", 0.1691, 0.1693, 0.0112], ["C", 0.3363, 0.5027, 0.0124], ["C", 0.499, 0.8325, 0.0144], ["C", 0.5008, 0.329, 0.0158], ["C", 0.6667, 0.6635, 0.0134], ["C", 0.8287, 0.9977, 0.0108], ["C", 0.6654, 0.1666, 0.0136], ["C", 0.8369, 0.5019, 0.0129], ["C", 0.9983, 0.8353, 0.0145], ["C", 0.9978, 0.3268, 0.0098], ["Si", 0.1664, 0.667, 0.0532], ["Si", 0.3321, 0.9992, 0.0541], ["Si", 0.1671, 0.1677, 0.0526], ["Si", 0.3337, 0.5004, 0.0529], ["Si", 0.4994, 0.8323, 0.054], ["Si", 0.5003, 0.3325, 0.0544], ["Si", 0.6671, 0.666, 0.0531], ["Si", 0.8325, 0.9998, 0.0524], ["Si", 0.6674, 0.1672, 0.0535], ["Si", 0.8344, 0.501, 0.0529], ["Si", 0.9993, 0.8334, 0.0535], ["Si", 0.9991, 0.331, 0.0518], ["C", 0.1667, 0.5, 0.0665], ["C", 0.3333, 0.8333, 0.0665], ["C", 0.1667, 1.0, 0.0665], ["C", 0.3333, 0.3333, 0.0665], ["C", 0.5, 0.6667, 0.0665], ["C", 0.5, 0.1667, 0.0665], ["C", 0.6667, 0.5, 0.0665], ["C", 0.8333, 0.8333, 0.0665], ["C", 0.6667, 1.0, 0.0665], ["C", 0.8333, 0.3333, 0.0665], ["C", 0.0, 0.6667, 0.0665], ["C", 0.0, 0.1667, 0.0665], ["Si", 0.1667, 0.5, 0.1066], ["Si", 0.3333, 0.8333, 0.1066], ["Si", 0.1667, 1.0, 0.1066], ["Si", 0.3333, 0.3333, 0.1066], ["Si", 0.5, 0.6667, 0.1066], ["Si", 0.5, 0.1667, 0.1066], ["Si", 0.6667, 0.5, 0.1066], ["Si", 0.8333, 0.8333, 0.1066], ["Si", 0.6667, 1.0, 0.1066], ["Si", 0.8333, 0.3333, 0.1066], ["Si", 0.0, 0.6667, 0.1066], ["Si", 0.0, 0.1667, 0.1066], ["C", 0.1667, 0.6667, 0.1199], ["C", 0.3333, 0.0, 0.1199], ["C", 0.1667, 0.1667, 0.1199], ["C", 0.3333, 0.5, 0.1199], ["C", 0.5, 0.8333, 0.1199], ["C", 0.5, 0.3333, 0.1199], ["C", 0.6667, 0.6667, 0.1199], ["C", 0.8333, 0.0, 0.1199], ["C", 0.6667, 0.1667, 0.1199], ["C", 0.8333, 0.5, 0.1199], ["C", 0.0, 0.8333, 0.1199], ["C", 0.0, 0.3333, 0.1199], ["Si", 0.1667, 0.6667, 0.1599], ["Si", 0.3333, 0.0, 0.1599], ["Si", 0.1667, 0.1667, 0.1599], ["Si", 0.3333, 0.5, 0.1599], ["Si", 0.5, 0.8333, 0.1599], ["Si", 0.5, 0.3333, 0.1599], ["Si", 0.6667, 0.6667, 0.1599], ["Si", 0.8333, 0.0, 0.1599], ["Si", 0.6667, 0.1667, 0.1599], ["Si", 0.8333, 0.5, 0.1599], ["Si", 0.0, 0.8333, 0.1599], ["Si", 0.0, 0.3333, 0.1599], ["C", 1.0, 0.5, 0.1731], ["C", 0.1667, 0.8333, 0.1731], ["C", 0.0, 0.0, 0.1731], ["C", 0.1667, 0.3333, 0.1731], ["C", 0.3333, 0.6667, 0.1731], ["C", 0.3333, 0.1667, 0.1731], ["C", 0.5, 0.5, 0.1731], ["C", 0.6667, 0.8333, 0.1731], ["C", 0.5, 1.0, 0.1731], ["C", 0.6667, 0.3333, 0.1731], ["C", 0.8333, 0.6667, 0.1731], ["C", 0.8333, 0.1667, 0.1731], ["Si", 1.0, 0.5, 0.2132], ["Si", 0.1667, 0.8333, 0.2132], ["Si", 0.0, 0.0, 0.2132], ["Si", 0.1667, 0.3333, 0.2132], ["Si", 0.3333, 0.6667, 0.2132], ["Si", 0.3333, 0.1667, 0.2132], ["Si", 0.5, 0.5, 0.2132], ["Si", 0.6667, 0.8333, 0.2132], ["Si", 0.5, 1.0, 0.2132], ["Si", 0.6667, 0.3333, 0.2132], ["Si", 0.8333, 0.6667, 0.2132], ["Si", 0.8333, 0.1667, 0.2132], ["C", 0.1667, 0.6667, 0.2265], ["C", 0.3333, 0.0, 0.2265], ["C", 0.1667, 0.1667, 0.2265], ["C", 0.3333, 0.5, 0.2265], ["C", 0.5, 0.8333, 0.2265], ["C", 0.5, 0.3333, 0.2265], ["C", 0.6667, 0.6667, 0.2265], ["C", 0.8333, 0.0, 0.2265], ["C", 0.6667, 0.1667, 0.2265], ["C", 0.8333, 0.5, 0.2265], ["C", 0.0, 0.8333, 0.2265], ["C", 0.0, 0.3333, 0.2265], ["H", 0.1667, 0.6667, 0.2492], ["H", 0.3333, 0.0, 0.2492], ["H", 0.1667, 0.1667, 0.2492], ["H", 0.3333, 0.5, 0.2492], ["H", 0.5, 0.8333, 0.2492], ["H", 0.5, 0.3333, 0.2492], ["H", 0.6667, 0.6667, 0.2492], ["H", 0.8333, 0.0, 0.2492], ["H", 0.6667, 0.1667, 0.2492], ["H", 0.8333, 0.5, 0.2492], ["H", 0.0, 0.8333, 0.2492], ["H", 0.0, 0.3333, 0.2492], ["O", 0.7163, 0.3672, 0.8494], ["Si", 0.149, 0.9721, 0.6279], ["Si", 0.1767, 0.5066, 0.7364], ["Sr", 0.3847, 0.3238, 0.8456], ["Si", 0.729, 0.4833, 0.6376], ["O", 0.4902, 0.0161, 0.6147], ["N", 0.4832, 0.723, 0.8741], ["O", 0.011, 0.748, 0.8176], ["Sr", 0.9919, 0.8237, 0.8652], ["N", 0.1008, 0.9885, 0.778], ["O", 0.1711, 0.3207, 0.6136], ["Si", 0.0071, 0.8539, 0.6856], ["O", 0.6023, 0.0185, 0.8695], ["N", 0.9491, 0.3745, 0.8368], ["Sr", 0.4553, 0.4944, 0.6944], ["Si", 0.4525, 0.6281, 0.6363], ["Si", 0.5931, 0.7127, 0.85], ["N", 0.6692, 0.7106, 0.7147], ["O", 0.7685, 0.1353, 0.9605], ["Sr", 0.9909, 0.2238, 0.9078], ["O", 0.0045, 0.4218, 0.7452], ["O", 0.6241, 0.801, 0.9662], ["O", 0.6512, 0.8686, 0.8299], ["O", 0.9615, 0.5819, 0.8763], ["N", 0.5916, 0.9051, 0.7459], ["Si", 0.8705, 0.4147, 0.8668], ["O", 0.8698, 0.101, 0.8565], ["O", 0.3333, 0.679, 0.9634], ["N", 0.1832, 0.0343, 0.8299], ["O", 0.309, 0.5077, 0.6541], ["N", 0.5122, 0.319, 0.7204], ["Sr", 0.4102, 0.4283, 0.7608], ["N", 0.8573, 0.8425, 0.6667], ["Si", 0.986, 0.8881, 0.7497], ["N", 0.7123, 0.1994, 0.729], ["N", 0.0539, 0.9466, 0.7164], ["O", 0.5007, 0.5752, 0.8288], ["O", 0.9498, 0.7205, 0.7557], ["Sr", 0.2931, 0.9707, 0.924], ["Sr", 0.4597, 0.7885, 0.7909], ["Si", 0.5053, 0.292, 0.9504], ["O", 0.0273, 0.1804, 0.81], ["Sr", 0.4188, 0.1909, 0.6645], ["Si", 0.7683, 0.3112, 0.8205], ["Si", 0.3854, 0.4399, 0.9424], ["N", 0.478, 0.0299, 0.7016], ["N", 0.8161, 0.652, 0.6188], ["O", 0.3242, 0.8467, 0.8865], ["Sr", 0.8329, 0.504, 0.7204], ["O", 0.8342, 0.2085, 0.6154], ["N", 0.8517, 0.6878, 0.963], ["Sr", 0.2615, 0.8604, 0.734], ["Sr", 0.8275, 0.1523, 0.7687], ["O", 0.3652, 0.6862, 0.6152], ["O", 0.5523, 0.1755, 0.9295], ["O", 0.8476, 0.3196, 0.8949], ["Si", 0.9934, 0.8401, 0.9518], ["O", 0.1512, 0.9493, 0.6617], ["O", 0.4955, 0.5329, 0.6146], ["O", 0.7112, 0.8442, 0.6142], ["O", 0.8333, 0.4226, 0.6521], ["Si", 0.1762, 0.3405, 0.6479], ["Sr", 0.018, 0.1706, 0.7017], ["Si", 0.6293, 0.0166, 0.7169], ["Si", 0.147, 0.8987, 0.805], ["O", 0.2266, 0.3923, 0.7255], ["N", 0.2118, 0.3801, 0.9586], ["O", 0.2104, 0.632, 0.7129], ["O", 0.2902, 0.1227, 0.6154], ["O", 0.4133, 0.3233, 0.9227], ["N", 0.5594, 0.7371, 0.6613], ["Sr", 0.0453, 0.5776, 0.7874], ["Si", 0.7022, 0.0316, 0.8421], ["O", 0.2967, 0.2797, 0.7987], ["O", 0.221, 0.2427, 0.6661], ["N", 0.9941, 0.9642, 0.6161], ["N", 0.6987, 0.1335, 0.8156], ["O", 0.3625, 0.1601, 0.967], ["Sr", 0.166, 0.649, 0.6634], ["Si", 0.4969, 0.7538, 0.9432], ["O", 0.6545, 0.3528, 0.6137], ["O", 0.78, 0.4122, 0.7945], ["N", 0.5449, 0.9078, 0.9233], ["O", 0.2563, 0.8481, 0.7913], ["Si", 0.6062, 0.0669, 0.944], ["N", 0.024, 0.5049, 0.9632], ["Sr", 0.2132, 0.5917, 0.8681], ["O", 0.1579, 0.5021, 0.9148], ["Si", 0.0038, 0.2445, 0.8402], ["O", 0.1408, 0.3092, 0.8618], ["O", 0.7431, 0.7163, 0.8568], ["O", 0.0021, 0.9904, 0.9647], ["Si", 0.9248, 0.3569, 0.6359], ["O", 0.6031, 0.6787, 0.7706], ["Si", 0.7002, 0.8155, 0.6858], ["Sr", 0.8649, 0.5177, 0.9271], ["O", 0.1637, 0.8379, 0.6139], ["N", 0.5024, 0.4489, 0.9665], ["O", 0.6127, 0.4571, 0.661], ["Si", 0.1519, 0.1253, 0.8032], ["O", 0.0302, 0.861, 0.9187], ["N", 0.7364, 0.989, 0.6938], ["O", 0.266, 0.5839, 0.7659], ["O", 0.8451, 0.9132, 0.7553], ["Si", 0.4875, 0.8708, 0.8863], ["Si", 0.1645, 0.5095, 0.9482], ["Si", 0.6704, 0.7967, 0.7448], ["O", 0.4859, 0.9896, 0.969], ["Si", 0.8376, 0.8183, 0.6311], ["O", 0.1482, 0.85, 0.9663], ["Si", 0.5583, 0.1948, 0.7199], ["Sr", 0.7574, 0.6429, 0.8037], ["N", 0.026, 0.3373, 0.6598], ["Sr", 0.6398, 0.0017, 0.6478], ["O", 0.0179, 0.4938, 0.6137], ["O", 0.9967, 0.6984, 0.6871], ["O", 0.4504, 0.6004, 0.9277], ["O", 0.6635, 0.3398, 0.9671]]}, "definitions": "The barrier for holes is the channel's valence edge less the insulator's, and that for electrons is the insulator's conduction edge less the channel's. By our own rule, the glass's valence edge passes over one filled level for every 20 anions, which in oxides usually puts it 0.2 to 0.7 eV under the highest, and with nitrogen can put it further. Its conduction edge passes over up to as many empty levels that are spread over fewer than ten atoms.", "run_times": ["r²SCAN and HSE06 on the channel's crystal (8 atoms): 8 s on 16 vCPUs (Intel Xeon).", "melt, quench and vibrations of the glass with PET-MAD, 6 runs (115 atoms): 3,086 to 3,284 s each on 4 vCPUs (AMD EPYC).", "r²SCAN relaxation of the glass in the DFT code, 6 runs (115 atoms): 226 to 850 s each on 16 vCPUs (AMD EPYC, Intel Xeon).", "levels of the glass in the DFT code, once with HSE06 and twice with dielectric-dependent PBE0, 6 runs (115 atoms): 249 to 459 s each on 16 vCPUs (AMD EPYC, Intel Xeon).", "melt and quench of the insulator on the channel with PET-MAD, 10 runs (286 atoms): 946 to 1,832 s each on 16 vCPUs (AMD EPYC, Intel Xeon).", "r²SCAN relaxation of the stack in the DFT code, 10 runs (382 atoms): 162 to 600 s each on 16 vCPUs (AMD EPYC, Intel Xeon)."]}